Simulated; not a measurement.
{"formula": "FeIr2Pt", "space_group": "P2/m", "property": "orbital make-up of the electronic states", "method": {"name": "r²SCAN, with Löwdin's projections of the states", "program": "our DFT code", "known_error": "In our tests on 61 crystals, our DFT code and VASP agreed within 0.05 eV on a centre and 1 point on a share nine times in ten, but another choice of orbitals often changes a share by 10 to 60% of itself, and typically moves a centre by 0.1 eV, or by 0.3 for an early metal's d and 0.7 for a metal's p."}, "notes": ["Our DFT code projects the states on free atoms' orbitals, made orthogonal by Löwdin's method, and our own script averages over energy, so counts and shares are approximate.", "A shell's centre is the mean energy of the middle 80% of its filled states, over all its element's atoms, and its marks are the means around their 10% and 90% points. Its count includes its share of the bonds, so a formally empty shell has one too.", "Energies are from the Fermi level, and states are counted down to −12 eV. A shell may have gaps between its marks, so its centre is a mean and needn't be a level. Weight in a distant band can pull a mark far out, and the centre too.", "Densities of states are of both spins, and are converged to about 5%, except beside narrow peaks and in dips. Those at the Fermi level are averaged over about 0.1 eV, so beside a steep edge they take in its tail.", "The rest of the states lies in shells that aren't named, such as most elements' outer s, or in no orbital, as between the atoms. Most metals' empty p shells aren't projected on, so their neighbours' counts and shares take in part of that weight.", "These states are calculated without spin–orbit coupling, which would split Ir 5d and Pt 5d.", "The remaining notes are on the crystal's structure and ground state.", "r²SCAN puts the magnetic metals Cr, Fe and Co too low in energy beside many of their compounds, so one that has been made can seem unstable, most of all where that element is among its competing phases.", "r²SCAN can give a metal moments that are too large, or that the real one lacks, and can choose the wrong order."], "caution": "The crystal's structure or ground state is in some doubt; see the notes after the results.", "values": {"filled_shells": {"Fe 3d": {"electrons_per_atom": 6.5, "centre_eV": -3.72, "lower_mark_eV": -5.9, "upper_mark_eV": -1.1}, "Ir 5d": {"electrons_per_atom": 7.9, "centre_eV": -3.52, "lower_mark_eV": -6.5, "upper_mark_eV": -0.8}, "Pt 5d": {"electrons_per_atom": 8.9, "centre_eV": -4.28, "lower_mark_eV": -6.7, "upper_mark_eV": -1.4}}, "states_at_the_fermi_level_per_eV_per_atom": 0.73, "mean_states_per_eV_per_atom_in_ranges_from_the_fermi_level": {"−1.5 to 0 eV": 0.91, "−0.3 to 0 eV": 0.79, "0 to 0.3 eV": 0.78, "0 to 1.5 eV": 1.03}, "shares_at_the_fermi_level_percent": {"Ir 5d": 53, "Fe 3d": 21, "Pt 5d": 16, "the rest": 11}, "states_at_the_fermi_level_per_eV_per_atom_of_its_element": {"Fe 3d": 0.6, "Ir 5d": 0.77, "Pt 5d": 0.46}}, "structure": {"cell": {"a": 4.7, "b": 2.72, "c": 4.666, "beta": 109.2}, "sites": [["Fe", "1a", 0, 0, 0], ["Ir", "1f", 0, 0.5, 0.5], ["Ir", "1g", 0.5, 0, 0.5], ["Pt", "1e", 0.5, 0.5, 0]], "relaxed_in": "r²SCAN", "starting_structure": "a calculated one from the Alexandria database"}, "ground_state": {"method": "r²SCAN", "program": "our DFT code", "energy_above_hull_meV_per_atom": 51, "magnetic_order": "antiferromagnetic"}, "notes_on_the_results": {"notes": ["Within 1.5 eV of the Fermi level the density of states, per eV and atom and averaged over about 0.1 eV, is highest (1.40) at +1.30 eV. Within 1.5 eV of the Fermi level it is lowest (0.73) at the Fermi level.", "The remaining notes are on the crystal's structure and ground state.", "In its magnetic order, a distortion shifts atoms by up to 0.02 Å, which is averaged out in the structure that is given."]}, "run_times": {"this_property": ["Our DFT code, r²SCAN single point with density of states (16 atoms, 208 k-points, 1,344-point k-mesh for the density of states, spin-polarised): 3.2 min on 16 vCPUs (Intel Xeon)."]}}